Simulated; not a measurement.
{"formula": "Ti6IrZn", "space_group": "Amm2", "property": "magnetic ground state among collinear orders", "method": {"name": "r²SCAN", "program": "dft", "known_error": "On metals with no moment on V to Ni or in an f shell in our tests, it told rightly whether a magnet has a net moment or is an antiferromagnet in 4 of 7, gave moments to 7 of 18 that have no magnetic order, and made weak magnets' moments several times too large. Its competing phases and elements may have used any of our builds. Put on one zero, their energies agreed within 0.13 meV per atom in nine of ten, but about one magnetic run in fifty ended in another state."}, "notes": ["The moments are spins alone, and a site's is that within a sphere whose radius is about 0.4 of its atom's shortest bond.", "A label such as Ti1 counts that element's sites, in the structure's order.", "The values with spin–orbit coupling rest on a further run, with no atom moved and the spins started along c. All the others leave it out.", "r²SCAN can give a metal moments that are too large, or that the real one lacks, and can choose the wrong order."], "caution": "Some of these results are doubtful; see the notes after them.", "values": {"magnetic_order": "antiferromagnetic", "kind_of_order_is_decided_in_this_method": true, "net_moment_μB_per_formula_unit": 0.0, "site_moments_μB": {"Ti1": [1.04, -1.04], "Ti2": [1.05, -1.05], "Ti3": [0.13, -0.13], "Ti4": [0.15, -0.15], "Ir": [0.04, -0.04]}, "with_spin_orbit": {"sizes_of_spin_moments_μB": {"Ti": {"from": 0.13, "to": 1.04}}}, "without_it_on_the_same_k_points": {"sizes_of_spin_moments_μB": {"Ti": {"from": 0.13, "to": 1.04}}}, "list_of_orders": [{"order": "the ground state's order (spins opposed in all of the Ti1–Ti2 pairs at 2.96 Å, none of the Ti1–Ti1 pairs at 4.47 Å, none of the Ti1–Ti2 pairs at 4.67 Å and all of the Ti1–Ti1 pairs at 5.53 Å)", "energy_meV_per_magnetic_atom": -24}, {"order": "spins opposed in all of the Ti1–Ti2 pairs at 2.96 Å, none of the Ti1–Ti1 pairs at 4.47 Å, half of the Ti1–Ti2 pairs at 4.67 Å and half of the Ti1–Ti1 pairs at 5.53 Å", "energy_meV_per_magnetic_atom": -13.7}, {"order": "spins opposed in all of the Ti1–Ti2 pairs at 2.96 Å, none of the Ti1–Ti1 pairs at 4.47 Å, all of the Ti1–Ti2 pairs at 4.67 Å and none of the Ti1–Ti1 pairs at 5.53 Å (0.8 μB on Ti)", "energy_meV_per_magnetic_atom": 0}]}, "structure": {"cell": {"a": 4.493, "b": 6.371, "c": 9.005}, "sites": [["Ti", "2a", 0, 0, 0], ["Ti", "2b", 0.5, 0, 0.2255], ["Ti", "4d", 0, 0.2402, 0.7341], ["Ti", "4e", 0.5, 0.2299, 0.4946], ["Ir", "2a", 0, 0, 0.4817], ["Zn", "2b", 0.5, 0, 0.7673]], "relaxed_in": "r²SCAN", "starting_structure": "a calculated one from the Alexandria database"}, "ground_state": {"method": "r²SCAN", "program": "dft", "energy_above_hull_meV_per_atom": 52}, "notes_on_the_results": {"notes": ["By their coarse meshes of k-points, the list's energies can be several meV off.", "Another structure of this formula, one from OQMD in space group Pm-3, lies 36 meV per atom below the crystal.", "Spins are opposed in all of the Ti1–Ti2 pairs at 3.03 Å. The spins form alternating (110) layers, 1.8 Å apart.", "This is the lowest state found from ten collinear starts. The list's distances and energies, per magnetic atom, are from rougher runs with fewer k-points, on the structure relaxed from parallel spins. With the two compared states relaxed and with the full k-points, this state lies 31 meV per magnetic atom below the state that parallel spins led to. Some spins of a parallel start turned over by themselves, so there is no relaxed parallel state to compare with. The list leaves out further states, from +37 up. The atoms that count as magnetic here are 1/3 of the Ti."]}}